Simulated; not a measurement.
{"material": "amorphous SiO₂/largely crystalline HfO₂ with an oxide layer of 75% Dy and 25% Rb", "family": "dipole layers between amorphous silica and largely crystalline hafnia", "design": {"dopant": "Rb", "codopant": "Dy", "share": 75}, "added_cations_1e14_per_cm2": {"Dy": 5.44, "Rb": 1.81}, "method": "Learned potentials made this structure. NEP89 quenched the two films, and PET-MAD relaxed them, and then, with every mass set to 25 u, melted the middle of the stack at 5000 K, held it at 3200 K for 4.5 ps, cooled it to 1400 K in 9 ps and then to 100 K, and relaxed it. r²SCAN in our DFT code at 500 eV (PAW, Γ point, dipole correction) then relaxed it for up to 12 steps, towards 0.12 eV/Å. Atoms tagged 0 stayed where the potentials put them, and those tagged 2 moved as one body. The undoped stacks' and crystalline oxides' values were calculated beforehand in our DFT code, with the same PAW files. A threshold shift is the vacuum step of a blank, which is the same stack with a layer of HfO₂, less this stack's. The learned potential is poor for open 4f shells, so it melted Y in place of Dy, and only the DFT relaxation tells the two apart. There Dy is trivalent, with its 4f electrons held in the core, so their levels are left out of the gap.", "check_against_measurements": "This method missed its check: for six elements, differences between mean shifts were 0.32 V off, where 0.25 was allowed and predicting no change gives 0.44. That supports a large change's direction, and not its size. The other quantities are unchecked. Measured with Dy alone, in other stacks: about −0.25 V from a 1 nm cap, of which an unknown share reached the interface (Van Elshocht et al., Journal of Vacuum Science and Technology B 27, 209, 2009). No measured shift was compared for Rb.", "limits": "There is no silicon channel, gate metal or fixed charge, and the layer was put at the interface by hand. The potentials have no explicit long-range electrostatics. PET-MAD's energies favour large dipoles more than r²SCAN's do, so it probably exaggerates differences between layers. The slab's free faces can set its gap. The melt's height is fixed by an assumed volume for each oxide, which the added thickness mostly repeats.", "note": "This is one small glass. Its step scatters from glass to glass by 0.6 to 1.2 V, depending on the layer, so only the mean of many is a prediction. A state's shares are as our DFT code divides it among the atoms, and another division would give other shares.", "caution": "Some of these results are doubtful; see the notes after them.", "zero_of_the_shifts": "The blank only adds HfO₂ to HfO₂, which should shift nothing, yet its vacuum step lies 0.26 ± 0.05 V from that of the stack with no layer, for an unknown cause. So the zero of these shifts is unsure by about that much, and those from the blank were mostly more negative than the measured ones.", "threshold_shift_of_all_cells_V": {"mean": -0.789, "standard_error": 0.092, "cells": 127, "mean_from_the_stack_with_no_layer": -0.521}, "r2SCAN": {"vacuum_step_hafnia_less_silica_eV": 0.072, "slab_gap_eV": 3.952, "highest_filled_state_shares": {"O": 0.92, "Si": 0.0, "Hf": 0.02, "Dy": 0.05, "Rb": 0.0}, "lowest_empty_state_shares": {"O": 0.69, "Si": 0.22, "Hf": 0.01, "Dy": 0.04, "Rb": 0.05}, "threshold_shift_V": -1.665, "largest_force_left_eV_per_angstrom": 0.051, "dopants": {"Dy": {"effective_coordination_number": 4.75, "oxygen_bond_angstrom": 2.225, "share_of_its_oxygens_on_Si": 0.27, "share_of_its_oxygens_on_Hf": 0.68}, "Rb": {"effective_coordination_number": 7.02, "oxygen_bond_angstrom": 2.977, "share_of_its_oxygens_on_Si": 0.73, "share_of_its_oxygens_on_Hf": 0.2}}, "Si_O_Si_bridges": 45, "oxygens_on_one_Si": 6, "O_O_bonds": 0}, "structure_from_the_learned_potentials": {"cell_angstrom": [10.5, 10.5, 29.0], "elements": "O O O Si O O Si O O Si Si Si O O Si Si O Si O Si O Si Si Si O O Si O Si O O O Si Si O O Si O O Si O O Si O O O O O O O O O O Si O Si Si O O Si O O O O O O O O Si O O O O O O O Hf Hf Hf Hf Hf Hf O Hf O Hf O O O O Hf O Hf O O O Hf O O Hf O O O O O O Hf Hf O O O O Hf Hf O O O O O O O O O O Hf O O O O O Hf Hf Hf Hf O Hf O Hf O O O O O Hf O Dy O Rb Dy O Rb Dy O Dy O Dy Dy O O O O O", "tags": "100100001000001110111101111100100010100001000010111100110001100001110101211222212111111212221122221122111111212121212111212221212211222212121221111111111111111111", "positions_angstrom": [[1.449, 9.987, 12.505], [1.394, 6.51, 7.365], [8.62, 4.161, 5.107], [0.588, 6.476, 10.918], [8.257, 10.079, 8.647], [5.277, 7.773, 5.579], [3.845, 8.242, 6.147], [9.301, 0.424, 6.545], [4.927, 8.363, 10.062], [4.896, 7.31, 8.858], [1.675, 0.043, 8.733], [8.517, 4.153, 8.235], [9.757, 8.275, 7.279], [2.667, 0.768, 7.696], [8.244, 10.214, 10.29], [7.115, 2.386, 10.96], [6.764, 10.26, 14.328], [6.628, 7.547, 6.433], [4.457, 5.957, 9.68], [2.763, 0.038, 11.734], [4.08, 2.054, 9.851], [6.37, 8.683, 14.169], [4.367, 3.67, 6.15], [5.513, 9.009, 11.397], [9.559, 9.599, 11.06], [10.203, 5.15, 11.289], [8.545, 5.013, 11.26], [0.432, 7.606, 12.083], [2.022, 5.938, 5.982], [6.277, 7.185, 8.0], [6.774, 9.828, 10.808], [3.202, 4.806, 6.016], [3.911, 0.792, 6.685], [8.727, 9.536, 7.196], [6.53, 2.668, 9.459], [3.847, 7.892, 7.751], [10.48, 9.154, 12.387], [3.892, 2.138, 5.727], [4.679, 3.568, 7.739], [0.535, 7.675, 8.085], [0.061, 2.708, 6.276], [8.057, 3.498, 11.647], [7.195, 4.681, 5.778], [7.486, 8.92, 6.365], [1.434, 8.998, 8.329], [0.747, 5.16, 5.265], [8.328, 1.764, 18.214], [3.81, 9.864, 5.904], [0.054, 7.11, 9.524], [8.262, 1.256, 10.786], [6.181, 8.203, 12.611], [4.311, 1.52, 18.829], [7.202, 4.192, 7.315], [10.064, 4.243, 5.927], [8.008, 5.929, 12.427], [3.649, 5.657, 11.109], [5.148, 2.332, 8.668], [7.341, 6.294, 5.716], [0.371, 0.977, 8.532], [4.216, 2.513, 11.407], [2.246, 0.095, 10.214], [2.702, 7.331, 5.393], [9.688, 4.899, 7.378], [8.979, 2.593, 8.352], [5.714, 4.137, 5.3], [2.083, 5.934, 10.729], [3.786, 4.049, 11.461], [8.27, 4.975, 9.621], [9.943, 1.676, 7.4], [4.033, 6.412, 12.438], [5.21, 1.019, 7.681], [4.196, 9.817, 11.994], [9.945, 0.875, 23.893], [1.086, 9.52, 18.217], [2.91, 5.979, 15.901], [1.196, 3.268, 21.877], [2.948, 4.686, 22.358], [1.196, 2.023, 23.465], [8.201, 7.268, 23.468], [9.859, 5.79, 18.26], [6.448, 4.687, 22.357], [8.227, 3.07, 19.785], [6.507, 1.948, 19.989], [8.183, 8.342, 19.701], [6.477, 7.166, 20.045], [2.921, 0.143, 18.259], [8.102, 6.944, 18.081], [8.207, 8.517, 21.885], [9.928, 1.926, 20.074], [1.197, 5.796, 22.078], [9.948, 9.932, 22.371], [1.199, 8.518, 21.884], [1.033, 3.173, 19.744], [9.872, 7.176, 19.9], [9.951, 8.564, 23.847], [2.947, 8.566, 23.841], [8.197, 2.021, 23.463], [2.945, 3.318, 23.833], [4.824, 6.755, 18.164], [6.044, 3.313, 16.081], [9.946, 3.317, 23.838], [4.696, 0.548, 22.074], [9.869, 9.696, 20.209], [8.172, 9.714, 18.072], [6.53, 9.702, 20.233], [9.625, 5.41, 16.196], [4.658, 8.188, 19.725], [6.506, 5.776, 18.545], [4.699, 5.8, 22.07], [1.054, 6.845, 18.061], [6.444, 3.317, 23.829], [2.92, 7.097, 19.83], [2.945, 9.934, 22.367], [6.401, 0.48, 18.572], [2.952, 6.123, 23.886], [6.462, 4.499, 20.212], [8.199, 0.544, 22.079], [9.909, 4.5, 20.188], [2.949, 4.069, 19.987], [6.152, 1.243, 16.68], [2.946, 0.878, 23.889], [8.151, 4.326, 18.154], [1.195, 0.546, 22.08], [4.694, 3.274, 21.874], [6.446, 9.935, 22.366], [9.963, 0.85, 16.48], [6.448, 6.124, 23.885], [4.901, 8.525, 14.841], [8.203, 3.268, 21.876], [8.199, 5.797, 22.074], [10.035, 0.466, 18.576], [4.829, 3.159, 19.74], [4.695, 2.023, 23.459], [4.7, 7.27, 23.464], [9.948, 6.122, 23.89], [9.948, 4.683, 22.362], [3.017, 0.124, 16.322], [1.199, 7.269, 23.469], [5.214, 4.062, 17.931], [6.45, 8.566, 23.838], [2.939, 9.633, 20.181], [4.698, 8.522, 21.882], [6.444, 0.877, 23.887], [1.186, 8.162, 19.721], [7.877, 3.351, 15.228], [4.417, 6.349, 14.605], [4.753, 2.675, 14.858], [0.324, 2.395, 11.262], [2.889, 5.643, 17.968], [0.685, 4.103, 17.992], [1.426, 8.334, 15.624], [4.72, 0.516, 15.164], [5.759, 2.183, 11.862], [9.453, 3.093, 16.619], [1.448, 1.528, 18.668], [8.582, 9.956, 15.566], [8.089, 5.696, 14.698], [3.108, 1.584, 12.204], [9.784, 9.405, 13.789], [7.567, 7.888, 14.919], [6.115, 5.332, 15.569], [4.833, 9.569, 18.248]]}, "structure_after_r2SCAN": {"cell_angstrom": [10.5, 10.5, 29.0], "elements": "O O O Si O O Si O O Si Si Si O O Si Si O Si O Si O Si Si Si O O Si O Si O O O Si Si O O Si O O Si O O Si O O O O O O O O O O Si O Si Si O O Si O O O O O O O O Si O O O O O O O Hf Hf Hf Hf Hf Hf O Hf O Hf O O O O Hf O Hf O O O Hf O O Hf O O O O O O Hf Hf O O O O Hf Hf O O O O O O O O O O Hf O O O O O Hf Hf Hf Hf O Hf O Hf O O O O O Hf O Dy O Rb Dy O Rb Dy O Dy O Dy Dy O O O O O", "tags": "100100001000001110111101111100100010100001000010111100110001100001110101211222212111111212221122221122111111212121212111212221212211222212121221111111111111111111", "positions_angstrom": [[1.495, 9.965, 12.452], [1.394, 6.51, 7.365], [8.62, 4.161, 5.107], [0.565, 6.444, 10.881], [8.257, 10.079, 8.647], [5.277, 7.773, 5.579], [3.845, 8.242, 6.147], [9.301, 0.424, 6.545], [4.926, 8.388, 10.022], [4.896, 7.31, 8.858], [1.675, 0.043, 8.733], [8.517, 4.153, 8.235], [9.757, 8.275, 7.279], [2.667, 0.768, 7.696], [8.281, 10.216, 10.277], [7.116, 2.398, 10.955], [6.602, 10.546, 13.929], [6.628, 7.547, 6.433], [4.429, 5.952, 9.618], [2.792, 0.063, 11.698], [4.079, 2.086, 9.857], [6.179, 8.985, 14.079], [4.367, 3.67, 6.15], [5.529, 8.996, 11.361], [9.675, 9.639, 10.913], [10.155, 5.148, 11.284], [8.5, 5.066, 11.183], [0.462, 7.61, 12.013], [2.022, 5.938, 5.982], [6.277, 7.185, 8.0], [6.862, 9.719, 10.818], [3.202, 4.806, 6.016], [3.911, 0.792, 6.685], [8.727, 9.536, 7.196], [6.537, 2.653, 9.446], [3.847, 7.892, 7.751], [10.512, 9.164, 12.267], [3.892, 2.138, 5.727], [4.679, 3.568, 7.739], [0.535, 7.675, 8.085], [0.061, 2.708, 6.276], [8.02, 3.558, 11.601], [7.195, 4.681, 5.778], [7.486, 8.92, 6.365], [1.434, 8.998, 8.329], [0.747, 5.16, 5.265], [8.17, 2.168, 17.641], [3.81, 9.864, 5.904], [0.022, 7.084, 9.494], [8.247, 1.247, 10.82], [6.061, 8.186, 12.633], [4.178, 1.903, 18.288], [7.202, 4.192, 7.315], [10.064, 4.243, 5.927], [7.903, 6.13, 12.16], [3.599, 5.671, 11.03], [5.148, 2.332, 8.668], [7.341, 6.294, 5.716], [0.371, 0.977, 8.532], [4.227, 2.566, 11.409], [2.25, 0.156, 10.199], [2.702, 7.331, 5.393], [9.688, 4.899, 7.378], [8.979, 2.593, 8.352], [5.714, 4.137, 5.3], [2.026, 5.843, 10.631], [3.808, 4.094, 11.44], [8.242, 5.01, 9.563], [9.943, 1.676, 7.4], [3.95, 6.571, 12.263], [5.21, 1.019, 7.681], [4.248, 9.902, 11.888], [9.777, 1.303, 23.306], [0.944, 9.938, 17.626], [2.714, 6.173, 15.435], [1.028, 3.696, 21.29], [2.78, 5.114, 21.771], [1.027, 2.451, 22.878], [8.033, 7.696, 22.881], [9.72, 6.196, 17.774], [6.279, 5.115, 21.77], [8.048, 3.492, 19.204], [6.352, 2.354, 19.43], [8.021, 8.73, 19.124], [6.299, 7.58, 19.386], [2.777, 0.564, 17.674], [7.986, 7.325, 17.524], [8.039, 8.945, 21.298], [9.758, 2.348, 19.502], [1.029, 6.224, 21.49], [9.78, 10.36, 21.784], [1.031, 8.946, 21.297], [0.878, 3.563, 19.201], [9.718, 7.596, 19.372], [9.783, 8.992, 23.26], [2.779, 8.994, 23.254], [8.029, 2.449, 22.876], [2.777, 3.746, 23.246], [4.597, 7.16, 17.556], [5.981, 3.691, 15.635], [9.778, 3.745, 23.251], [4.528, 0.976, 21.487], [9.719, 10.112, 19.624], [8.042, 10.112, 17.491], [6.377, 10.112, 19.642], [9.608, 5.802, 15.693], [4.488, 8.582, 19.141], [6.313, 6.184, 17.846], [4.53, 6.228, 21.482], [0.906, 7.251, 17.546], [6.276, 3.745, 23.242], [2.756, 7.499, 19.313], [2.777, 10.362, 21.78], [6.205, 0.886, 18.037], [2.784, 6.551, 23.299], [6.298, 4.918, 19.594], [8.031, 0.972, 21.491], [9.739, 4.916, 19.607], [2.787, 4.467, 19.426], [5.994, 1.657, 16.123], [2.778, 1.306, 23.302], [8.001, 4.713, 17.551], [1.026, 0.974, 21.493], [4.526, 3.702, 21.287], [6.278, 10.363, 21.779], [9.861, 1.3, 15.931], [6.28, 6.552, 23.298], [4.69, 8.896, 14.675], [8.034, 3.696, 21.289], [8.031, 6.225, 21.487], [9.907, 0.895, 18.034], [4.676, 3.559, 19.194], [4.527, 2.451, 22.872], [4.532, 7.698, 22.877], [9.779, 6.55, 23.303], [9.78, 5.111, 21.775], [2.893, 0.668, 15.734], [1.03, 7.697, 22.882], [5.006, 4.424, 17.392], [6.281, 8.994, 23.251], [2.77, 10.046, 19.587], [4.53, 8.95, 21.295], [6.276, 1.305, 23.3], [1.034, 8.596, 19.165], [7.778, 3.835, 14.727], [4.348, 6.676, 14.411], [4.713, 3.217, 14.316], [0.3, 2.418, 11.49], [2.69, 5.984, 17.529], [0.563, 4.506, 17.469], [1.487, 8.678, 15.208], [4.577, 1.024, 14.567], [5.758, 2.175, 11.844], [9.391, 3.519, 16.093], [1.318, 1.932, 18.143], [8.441, 10.332, 15.218], [7.998, 6.173, 14.411], [3.145, 1.602, 12.233], [9.72, 9.463, 13.598], [7.394, 8.294, 14.871], [6.103, 5.808, 15.491], [4.662, 9.969, 17.669]]}, "notes_on_the_results": {"known_limit": "Where our DFT code holds a lanthanide's 4f shell in the core, it uses pslibrary's PAW files with an added f projector. That projector was set by agreement with VASP, so a repeat in VASP isn't wholly independent. "}, "run_times": ["melt and quench of 2 cells with the learned potential PET-MAD, 64 runs (162 atoms): 2,013 to 7,165 s each on 4 vCPUs (AMD EPYC, Intel Xeon).", "r²SCAN relaxation in our DFT code, 127 runs (162 atoms): 134 to 1,082 s each on 16 vCPUs (AMD EPYC, Intel Xeon).", "HSE06 single point in our DFT code, 4 runs (162 atoms): 441 to 840 s each on 16 vCPUs (AMD EPYC, Intel Xeon)."]}